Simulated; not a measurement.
{"formula": "V3Rh4Zn", "space_group": "Pmma", "property": "Bader charges", "method": {"name": "r²SCAN, with Bader's analysis of the density", "program": "our DFT code", "known_error": "In our tests on over 100 crystals, our DFT code's and VASP's mean charges of an element differed by 0.01 e in the median, and by about 0.3 e at most, in perchlorates, where our DFT code's match a calculation with all the electrons."}, "notes": ["Sites are numbered by element in the order of the structure's list, and are given only where an element's atoms differ by 0.05 e or more.", "A Bader charge is not an oxidation state: in a salt it's usually smaller, and in an alloy it also counts how the atoms share the space.", "Our own script averages the atoms' charges, and gives any maximum of the density on a bond between two like atoms of a non-metal or metalloid to those atoms.", "Electrons between the atoms, as in an electride, count as an atom's unless the density has a maximum there.", "The remaining notes are on the crystal's structure and ground state.", "r²SCAN can give a metal moments that are too large, or that the real one lacks, and can choose the wrong order."], "caution": "The crystal's structure or ground state is in some doubt; see the notes after the results.", "values": {"mean_charges_e": {"V": 1.12, "Rh": -0.9, "Zn": 0.24}, "charges_of_unlike_sites_e": {"V1": 1.17, "V2": 1.07, "V3": 1.13}, "mean_basin_volumes_Å3": {"V": 9.7, "Rh": 16.9, "Zn": 11.1}}, "structure": {"cell": {"a": 8.676, "b": 5.562, "c": 4.474}, "sites": [["V", "2a", 0, 0, 0], ["V", "2e", 0.25, 0, 0.3816], ["V", "2f", 0.25, 0.5, 0.3745], ["Rh", "4h", 0, 0.2471, 0.5], ["Rh", "4k", 0.25, 0.252, 0.8856], ["Zn", "2b", 0, 0.5, 0]], "relaxed_in": "r²SCAN", "starting_structure": "a calculated one from the Alexandria database"}, "ground_state": {"method": "r²SCAN", "program": "our DFT code", "energy_above_hull_meV_per_atom": 57, "magnetic_order": "antiferromagnetic"}, "notes_on_the_results": {"notes": ["The remaining notes are on the crystal's structure and ground state.", "In its magnetic order, a distortion shifts atoms by up to 0.02 Å, which is averaged out in the structure that is given."]}, "run_times": {"this_property": ["Our DFT code, r²SCAN single point with Bader charges (32 atoms, 192 k-points, spin-polarised): 3.9 min on 16 vCPUs (Intel Xeon)."]}}